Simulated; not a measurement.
{"formula": "Hf2SbSe6", "space_group": "C2/m", "property": "relaxed structure and formation energy", "method": {"name": "r²SCAN+rVV10", "program": "dft", "known_error": "On layered crystals in our tests, it missed measured formation enthalpies by 0.08 eV per atom and volumes by 1.9% on average. Its competing phases and elements may have used any of our builds. Put on one zero, their energies agreed within 0.13 meV per atom in nine of ten, but about one magnetic run in fifty ended in another state."}, "notes": ["A learned potential took the relaxation's first steps, and DFT finished it. No distortion of lower symmetry was looked for, except any that an order of spins or orbitals brings, so the crystal may be unstable against one.", "The values with spin–orbit coupling rest on a further run, with no atom moved. All the others leave it out.", "The hull is built from a list of measured and predicted phases of these elements, in the same method. Most of those were relaxed by a learned potential and then loosely by DFT, which in a few left the potential's cell as it was.", "In our tests the cohesive energies of 22 transition metals missed by 0.4 eV per atom on average, and a compound carries its elements' errors in proportion.", "The states at the Fermi level are averaged over about 0.1 eV.", "A label such as Se1 counts that element's sites, in the structure's order.", "The formation energy is relative to hcp Hf, rhombohedral Sb and trigonal Se.", "Our list of phases has no other structure of this formula, so none was compared."], "values": {"formation_energy_eV_per_atom": -1.071, "energy_above_hull_meV_per_atom": 42, "cohesive_energy_eV_per_atom": 4.67, "band_gap_eV": 0.0, "states_at_fermi_level_per_eV_per_atom": 0.22, "unenhanced_sommerfeld_coefficient_mJ_per_K2_per_mol_of_atoms": 0.51, "density_g_per_cm3": 6.67, "volume_Å3_per_atom": 26.34, "magnetic_order": "none", "formation_energy_with_spin_orbit_eV_per_atom": -1.068, "band_gap_with_spin_orbit_eV": 0.0, "states_at_fermi_level_with_spin_orbit_per_eV_per_atom": 0.22, "dimensions_of_bonding": 2, "is_polar": false, "nearest_neighbours_Å": {"Hf–Se": 2.65, "Sb–Se": 2.75}, "neighbours": {"Hf": "6 Se at 2.65 to 2.71 Å [HfSe₆ octahedron]", "Sb": "6 Se (4 at 2.75 and 2 at 2.77 Å) [SbSe₆ octahedron, angles 86 to 94°]", "Se1": "2 Hf at 2.66 Å and 1 Sb at 2.77 Å", "Se2": "3 Hf (1 at 2.65 and 2 at 2.68 Å)", "Se3": "1 Hf at 2.71 Å and 2 Sb at 2.75 Å"}, "shortest_distances_of_other_pairs_Å": {"Hf–Hf": 3.71, "Sb–Sb": 3.75, "Hf–Sb": 3.89}, "lowest_mixture_of_other_formulas": [{"formula": "HfSe2", "space_group": "P-3m1", "share_of_atoms": 0.5, "formation_energy_eV_per_atom": -1.545, "structure_is_from": "the Materials Project"}, {"formula": "Sb2Se3", "space_group": "Pnma", "share_of_atoms": 0.278, "formation_energy_eV_per_atom": -0.289, "structure_is_from": "the Materials Project"}, {"formula": "HfSe3", "space_group": "P2_1/m", "share_of_atoms": 0.222, "formation_energy_eV_per_atom": -1.173, "structure_is_from": "the Materials Project"}], "energy_above_that_mixture_meV_per_atom": 42}, "structure": {"cell": {"a": 17.075, "b": 3.746, "c": 7.623, "beta": 103.47}, "sites": [["Hf", "4i", 0.3295, 0, 0.6609], ["Sb", "2a", 0, 0, 0], ["Se", "4i", 0.1668, 0, 0.0894], ["Se", "4i", 0.1698, 0, 0.5902], ["Se", "4i", 0.4926, 0, 0.7327]], "relaxed_in": "r²SCAN+rVV10", "before_relaxation": {"source": "a calculated one from the Alexandria database", "space_group": "C2/m", "cell": {"a": 18.247, "b": 3.772, "c": 8.161, "beta": 108.74}, "sites": [["Hf", "4i", 0.3289, 0, 0.6609], ["Sb", "2a", 0, 0, 0], ["Se", "4i", 0.1622, 0, 0.1006], ["Se", "4i", 0.1749, 0, 0.5791], ["Se", "4i", 0.4853, 0, 0.7415]]}}, "notes_on_the_results": {"notes": ["Through its 6 Se, Hf shares edges with 4 Hf and 2 Sb. Through its 6 Se, Sb shares edges with 4 Hf and 2 Sb.", "The strongest bonds, judged by their lengths, form layers, and the shortest contact between those is Se–Se at 3.61 Å.", "No lower state came from starting with parallel spins."]}, "run_times": {"relaxation_and_ground_state": ["The learned potential PET-MAD, first guess at the structure, which DFT may not use (9 atoms): 14 s on 4 vCPUs (AMD EPYC).", "r²SCAN+rVV10 single point, 2 runs (9 atoms): 13 s (150 k-points, light settings) and 15 s (36 k-points, spin-polarised) on 4 vCPUs (AMD EPYC).", "r²SCAN+rVV10 single point, 2 runs (9 atoms, 150 k-points, spin-polarised, light settings): 8 to 9 s each on 16 vCPUs (AMD EPYC).", "r²SCAN+rVV10 relaxation, 2 runs (9 atoms): 16 s (160 k-points, 8 steps) and 22 s (450 k-points, 2 steps) on 16 vCPUs (AMD EPYC).", "r²SCAN+rVV10 single point with band energies (9 atoms, 225 k-points, bands at 282 k-points): 20 s on 16 vCPUs (AMD EPYC).", "r²SCAN+rVV10 single point with density of states (9 atoms, 96 k-points, 768-point k-mesh for the density of states): 13 s on 16 vCPUs (AMD EPYC).", "r²SCAN+rVV10+SOC single point with density of states (9 atoms, 96 k-points, 768-point k-mesh for the density of states): 58 s on 16 vCPUs (AMD EPYC).", "Together these used 42 vCPU-minutes."]}}